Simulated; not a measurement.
{"formula": "YbPdBi", "space_group": "F-43m", "property": "surface energy and work function", "of": {"face": "(1 1 1)", "terminations": ["Yb, with Pd at 0.96 Å beneath it as cut", "Bi, with Pd at 0.96 Å beneath it as cut"]}, "method": {"name": "r²SCAN+rVV10 on a slab", "program": "dft", "known_error": "In our r²SCAN tests on four faces of Fe and Ni, work functions were 0.25 to 1.0 eV too low, and Fe's mean surface energy matched measurement; other magnets' are untested."}, "notes": ["The slab was started in the crystal's magnetic order, and no other was tried at the face.", "Its f electrons can settle in other orbitals than the crystal's, which isn't checked directly. In our tests that moved a metal's surface energy by about 0.1 J/m², and made an oxide's far too high.", "The surface stress is rough: in our test on one face of a metal, it went from 0.8 to 1.9 N/m with the mesh and the thickness.", "The moments are sizes, for each element's outermost atoms, however deep those lie. Each is within a sphere whose radius is about 0.4 of its atom's shortest bond, so a change in that bond at the face changes the value by that alone.", "The cut breaks 15.6 Yb–Bi (3.33 Å), 5.2 Pd–Bi (2.88 Å) and 5.2 Yb–Pd (2.88 Å) bonds per nm², for the two new faces together.", "The slab's two sides differ, so its energy and stress are their means, and any pair of numbers is in the order of the terminations.", "The slab is bare and stoichiometric. A learned potential (PET-OMat) chose its cut and starting positions, from which r²SCAN+rVV10 relaxed it, with its middle held. A reconstruction may have been missed, and no other thickness was tried.", "The values leave out spin–orbit coupling.", "The remaining notes are on the crystal's structure and ground state.", "r²SCAN binds trivalent Yb too weakly, by about 0.6 eV for each Yb atom beyond its usual error, and divalent YbCl₂ by 0.4, in our tests against measurement. It also puts Yb's filled 4f levels too high, which narrows the gap of a compound of divalent Yb or closes it.", "r²SCAN+rVV10 can give a metal moments that are too large, or that the real one lacks, and can choose the wrong order."], "caution": "Some of these results are doubtful; see the notes after them.", "structure": {"cell": {"a": 6.662}, "sites": [["Yb", "4a", 0, 0, 0], ["Pd", "4c", 0.25, 0.25, 0.25], ["Bi", "4b", 0.5, 0.5, 0.5]], "relaxed_in": "r²SCAN+rVV10", "starting_structure": "a calculated one from the Materials Project", "slab": {"atoms": 36, "thickness_A": 11.5, "surface_cell": {"a": 8.16, "b": 9.42, "gamma": 90.0}}}, "values": {"mean_surface_energy_J_per_m2": 1.27, "work_function_eV": [2.65, 4.78], "mean_tensile_surface_stress_averaged_over_directions_N_per_m": -0.1, "outer_atoms_move_out_from_slab_middle_A": [{"Yb": -0.08}, {"Bi": -0.17}], "moment_within_spheres_of_topmost_atoms_μB": [{"Yb": 0.14}, {"Yb": 0.4}], "their_moment_within_spheres_in_the_crystal_μB": [{"Yb": 0.44}, {"Yb": 0.44}]}, "ground_state": {"method": "r²SCAN+rVV10", "program": "dft", "energy_above_hull_meV_per_atom": 0, "magnetic_order": "antiferromagnetic", "kind_of_order_is_decided_in_this_method": false}, "notes_on_the_results": {"notes": ["Those differ slightly, which adds to the error of any difference between the runs, and can by itself fail a check.", "The remaining notes are on the crystal's structure and ground state.", "Learned potentials relaxed some other structures of this formula and put them higher, and DFT didn't calculate them, so one may still be lower.", "The magnetic order is undecided, since the lowest states are too close to rank with confidence.", "Spin–orbit coupling takes the ground state's density of states at the Fermi level from 2.07 to 4.07 per eV per atom. So large a change may come from a sharp peak, and is then unreliable.", "Spin–orbit coupling takes the ground state's largest spin moment from 0.38 to 0.26 μB."]}, "run_times": {"this_property": ["The learned potential PET-OMat, first guess at the structure, which DFT may not use (12 atoms): 9 s on 4 vCPUs (AMD EPYC).", "The learned potential PET-OMat, screening and relaxations of candidate slabs, 3 runs (at most 96 atoms): from 25 s (1 face) to 88 s (8 faces) on 16 vCPUs (AMD EPYC), summing to 2.7 min.", "r²SCAN+rVV10 relaxation in a fixed cell, 3 runs (spin-polarised, cell with vacuum): from 6.1 min (24 atoms, 36 k-points, 6 steps) to 11 min (36 atoms, 20 k-points, 5 steps) on 16 vCPUs, summing to 27 min.", "r²SCAN+rVV10 single point, 6 runs (spin-polarised): from 1.9 min (12 atoms, 686 k-points) to 21 min (36 atoms, 42 k-points, cell with vacuum) on 16 vCPUs (AMD EPYC), summing to 57 min.", "r²SCAN+rVV10 relaxation in a fixed cell, with its SCF unconverged (24 atoms, 36 k-points, spin-polarised, cell with vacuum): 35 min on 16 vCPUs (AMD EPYC).", "r²SCAN+rVV10 relaxation in a fixed cell (24 atoms, 36 k-points, spin-polarised, cell with vacuum, 4 steps): 2.5 h on 32 vCPUs (AMD EPYC).", "r²SCAN+rVV10 single point, with its SCF unconverged (24 atoms, 81 k-points, spin-polarised, cell with vacuum): 1.8 h on 16 vCPUs (AMD EPYC).", "r²SCAN+rVV10 single point (24 atoms, 81 k-points, spin-polarised, cell with vacuum): 5.6 h on 32 vCPUs (Intel Xeon).", "Together these used 322 vCPU-hours.", "These runs were for 4 cuts of its faces together."]}}